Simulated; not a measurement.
{"formula": "Ca6Cu2Al", "space_group": "Immm", "property": "orbital make-up of the electronic states", "method": {"name": "r²SCAN, with Löwdin's projections of the states", "program": "our DFT code", "known_error": "In our tests on 61 crystals, our DFT code and VASP agreed within 0.05 eV on a centre and 1 point on a share nine times in ten, but another choice of orbitals often changes a share by 10 to 60% of itself, and typically moves a centre by 0.1 eV, or by 0.3 for an early metal's d and 0.7 for a metal's p."}, "notes": ["Our DFT code projects the states on free atoms' orbitals, made orthogonal by Löwdin's method, and our own script averages over energy, so counts and shares are approximate.", "A shell's centre is the mean energy of the middle 80% of its filled states, over all its element's atoms, and its marks are the means around their 10% and 90% points. Its count includes its share of the bonds, so a formally empty shell has one too.", "Energies are from the Fermi level, and states are counted down to −12 eV, or −17 for Al 3p. A shell may have gaps between its marks, so its centre is a mean and needn't be a level. Weight in a distant band can pull a mark far out, and the centre too.", "Densities of states are of both spins, and are converged to about 5%, except beside narrow peaks and in dips. Those at the Fermi level are averaged over about 0.1 eV, so beside a steep edge they take in its tail.", "The rest of the states lies in shells that aren't named, such as most elements' outer s, or in no orbital, as between the atoms. Most metals' empty p shells aren't projected on, so their neighbours' counts and shares take in part of that weight.", "The empty d shell of Ca is projected on for the shares, and not for the counts.", "The d shell of Ca is wide enough to take in part of the neighbours' states, so its weight at the Fermi level can be too high."], "structure": {"cell": {"a": 9.728, "b": 10.067, "c": 10.776}, "sites": [["Ca", "8l", 0, 0.3057, 0.2382], ["Ca", "8m", 0.2006, 0, 0.1739], ["Ca", "8n", 0.2842, 0.3161, 0], ["Cu", "4g", 0, 0.1297, 0], ["Cu", "4i", 0, 0, 0.3867], ["Al", "2b", 0, 0.5, 0.5], ["Al", "2d", 0.5, 0, 0.5]], "relaxed_in": "r²SCAN", "starting_structure": "a calculated one from the Alexandria database"}, "values": {"filled_shells": {"Cu 3d": {"electrons_per_atom": 9.9, "centre_eV": -3.0, "lower_mark_eV": -3.4, "upper_mark_eV": -2.6}, "Al 3p": {"electrons_per_atom": 3.6, "centre_eV": -1.03, "lower_mark_eV": -2.4, "upper_mark_eV": -0.2}}, "states_at_the_fermi_level_per_eV_per_atom": 0.69, "mean_states_per_eV_per_atom_in_ranges_from_the_fermi_level": {"−1.5 to 0 eV": 0.56, "−0.3 to 0 eV": 0.78, "0 to 0.3 eV": 0.73, "0 to 1.5 eV": 0.8}, "shares_at_the_fermi_level_percent": {"Ca 3d": 54, "Al 3p": 15, "Cu 3d": 2, "the rest": 29}, "states_at_the_fermi_level_per_eV_per_atom_of_its_element": {"Ca 3d": 0.56, "Cu 3d": 0.053, "Al 3p": 0.93}}, "ground_state": {"method": "r²SCAN", "program": "our DFT code", "energy_above_hull_meV_per_atom": 39, "magnetic_order": "none"}, "notes_on_the_results": {"notes": ["Within 1.5 eV of the Fermi level the density of states, per eV and atom and averaged over about 0.1 eV, is highest (0.99) at +0.65 eV. Within 1.5 eV of the Fermi level it is lowest (0.32) at −1.40 eV."]}, "run_times": {"this_property": ["Our DFT code, r²SCAN single point with density of states, 2 runs (18 atoms, 5×5×5 k-mesh, 10×10×10 k-mesh for the density of states): 93 s to 2.1 min each on 16 vCPUs.", "Of these, the runs added for the analysis of the shells (methods run: r²SCAN) used 25 vCPU-minutes.", "Of these, the runs added for the analysis of the Fermi level (methods run: r²SCAN) used 34 vCPU-minutes.", "A calculation may also rest on runs that weren't added for it."]}}